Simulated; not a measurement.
{"fragment": "Si2H6", "formula": "Si2H6", "covered_by": "Cl*, 10 in the cell, or 6.3 a nm²", "face": "PtSi(011)", "about": "Part of a network of reactions for the thermal atomic layer deposition of PtSi on itself. The slab was cut from the crystal at rev-vdW-DF2's lattice (a = 5.657, b = 3.626, c = 5.967 Å), and is 8.2 Å thick, with its lowest 50% of atoms held and Si outermost. In rev-vdW-DF2 it had the lowest surface energy of 37 endings of 9 low-index faces that aren't polar, each in its smallest cell, at chemical potentials midway between those of the film's equilibria with its two neighbouring solids. In rev-vdW-DF2's tests of this slab with Cl, CO and an adatom, a finer k-mesh than the energies' moved an energy of adsorption by up to 0.02 eV (1.4%), and more held layers by 0.11 eV (9.7%), where the percentages are of those energies' mean size.", "method": "Plane-wave PAW DFT in our DFT code. rev-vdW-DF2 made the structures and vibrations, from starts that learned potentials proposed, and r²SCAN+rVV10, optB88-vdW and RPBE are single points on those structures. optB88-vdW is close kin to rev-vdW-DF2, so their agreement shows little. RPBE has no dispersion, so it binds large fragments too weakly, to the slab and to each other. A star marks what is adsorbed. Energies are electronic, with no zero-point energy unless they say so. PET-MAD ran with D3 dispersion. The slab is Pt48Si48, with its lowest 48 atoms held, in a cell of 1.58 nm² by 27.5 Å, with a dipole correction. Its k-mesh is 2×2 shifted for structures and 2×2 shifted for energies, which are extrapolated from a Gaussian smearing of 0.2 eV. Each energy had a search for lower electronic states. rev-vdW-DF2's also tested for a magnet, and the other methods have spin only where it found one. In a bond or a structure the slab's atoms are marked (s) and the layer's (l), and z is from the slab's highest atom under the layer alone. Atoms count as bonded within 1.22 times the sum of their covalent radii plus 0.1 Å, and hollows of different stacking aren't told apart. Wavenumbers are with the slab held still, so by the reduced mass the stretch of a bond to one of its atoms is too low, by up to about half where that atom is much the lighter. The layer is held still too, so the stretch of a heavy atom's bond to one of its light atoms can be several times too low. The layer's copies are spectators, and whatever the equation names is added to them. Every structure has that same count, which stay whole on the slab but are arranged anew, and its energy is taken against the layer alone, as its own search arranged it, which needn't be the lowest way. What is added can squeeze the spectators into the rest of a small cell, which can cost more than on a wide face at this coverage. Only a metal atom that is added, bare or in a complex, may bond to spectators, and not if one of its ligands is their like. Any other bond to one counts as another species, and so as another step. Whether such a layer would form, or last at a process's temperature, isn't tested here.", "the_layer_alone_in_rev-vdW-DF2": {"copies_by_their_bonds": {"Cl to 1 Si": 8, "Cl to 1 Pt and 1 Si": 2}}, "known_errors": ["Against 9 binding energies of H, O and small molecules on Ru, Rh and Ir, derived from measurements, the mean absolute error was 0.33 eV (29% of the mean size) in rev-vdW-DF2, 0.49 (43%) in r²SCAN+rVV10, 0.33 (29%) in optB88-vdW and 0.29 (25%) in RPBE. In rev-vdW-DF2, all of them were too strong. RPBE's error is mostly that of NH₃ and two alkanes, which it binds too weakly or not at all. In rev-vdW-DF2, 7 differences between them of over 0.2 eV (0.61 on average) were 25% off, and 100% had the right sign. So rev-vdW-DF2 missed our pass mark (0.2 eV and 25%, with differences under 50% off and 85% right in sign). Trends between faces are barely tested. No measured case had a halogen, a precursor or a large ligand, or was on Mo or a compound.", "That check is of clean faces. Among spectators only two values were checked, water's binding among O on Ru and CO's barrier to burning among O on Rh (with 0.44 of a layer, against the measured 0.5), and the mean absolute error was 0.18 eV (20% of the mean size) in rev-vdW-DF2, 0.33 (37%) in r²SCAN+rVV10, 0.18 (21%) in optB88-vdW and 0.27 (30%) in RPBE. These are too few for a pass.", "A lower arrangement may exist. A fragment that is no step's reactant has seldom had such a start.", "Of 161 random states and tops on covered faces, a search twice as long from another seed found one lower by over 0.1 eV for 29 (18%), by 1.12 eV at most, and only a higher one for 25. It found one for 1 of the 2 that had none.", "In 14 random cases with no spin in the narrower cells, VASP's r²SCAN+rVV10 gave the saddles' heights over their two ends within 0.008 eV of this program's on average (1.0% of their mean size), and 0.04 eV at worst."], "search": "The learned potential PET-MAD relaxed 112 starts, and then 64 changes to the lowest. The starts brought the free molecule down onto the layer or into a hole in it, or took its poses from the clean face, so a lower form may lie behind a barrier. Another learned potential relaxed the lowest again. DFT relaxed 4 of the proposed structures.", "reaction": "Si2H6(g) → Si2H6*", "its_energy_eV": {"covered": {"rev-vdW-DF2": -0.27, "r²SCAN+rVV10": -0.28, "optB88-vdW": -0.39, "RPBE": 0.25, "range": "0.64 eV, 215% of their mean size (0.12 eV without RPBE)", "signs": "differ, but only by RPBE's"}, "clean": {"rev-vdW-DF2": -0.35, "r²SCAN+rVV10": -0.37, "optB88-vdW": -0.44, "RPBE": 0.22}}, "rise_from_the_clean_face_eV": {"rev-vdW-DF2": 0.08, "r²SCAN+rVV10": 0.09, "optB88-vdW": 0.05, "RPBE": 0.03, "range": "0.06 eV, of values near zero (0.04 eV without RPBE)", "signs": "too near zero to tell"}, "in_rev-vdW-DF2": {"bonded": "it lies clear of the slab", "bonded_on_the_clean_face": "no bond to the slab", "bonds_to_the_slab_Å": "none, and the nearest contact is 3.67 Å", "own_bonds_Å": {"Si1–H2": 1.49, "Si1–H3": 1.49, "Si1–H4": 1.5, "Si1–Si5": 2.35, "Si5–H6": 1.49, "Si5–H7": 1.49, "Si5–H8": 1.5}, "bader_charge_e": 0.01, "bader_charges_e": {"Si1": 1.93, "H2": -0.65, "H3": -0.64, "H4": -0.65, "Si5": 1.95, "H6": -0.65, "H7": -0.65, "H8": -0.65}, "work_function_eV": {"the_layer_alone": 5.53, "with_it": 5.55}, "wavenumbers_cm-1": "35 44 45 58 80 141 231 362 390 417 608 616 812 887 908 913 925 927 2139 2144 2150 2153 2159 2165", "to_the_nearest_spectators_Å": ["Si5–Cl(l) 3.60", "Si5–Cl(l) 3.80", "Si1–Cl(l) 3.83"], "structure_Å": "Si1 0.00 0.00 4.51; H2 -0.09 0.03 6.00; H3 1.33 -0.56 4.13; H4 -1.06 -0.91 3.99; Si5 -0.30 2.17 3.66; H6 -1.58 2.73 4.21; H7 -0.38 2.17 2.17; H8 0.83 3.05 4.08; Cl(l) 2.51 1.19 1.65; Cl(l) -3.04 0.48 1.63; Cl(l) 0.37 -1.49 1.00"}, "run_times": ["a search for a fragment's layers with the learned potential PET-MAD (120 atoms): 2,849 s on 16 vCPUs (AMD EPYC).", "anneals by molecular dynamics, and relaxations with a learned potential, and not DFT (106 atoms): 111 s on one shared H100.", "relaxations with a learned potential, and not DFT, 2 runs (106 to 114 atoms): 1 s each on one shared H100.", "rev-vdW-DF2 relaxation of a slab in our DFT code, 8 runs (106 to 114 atoms): 118 to 503 s each on 16 vCPUs (AMD EPYC, Intel Xeon).", "rev-vdW-DF2 single point on a slab in our DFT code, with a search for lower electronic states, 4 runs (106 to 114 atoms): 56 to 606 s each on 16 vCPUs (AMD EPYC, Intel Xeon).", "a search for a fragment's poses with the learned potential PET-MAD (104 atoms): 205 s on 16 vCPUs (AMD EPYC).", "a search for a fragment's poses among spectators with the learned potential PET-MAD (114 atoms): 685 s on 16 vCPUs (Intel Xeon).", "r²SCAN+rVV10 single point on a slab in our DFT code, with a search for lower electronic states, 2 runs (106 to 114 atoms): 186 to 271 s each on 16 vCPUs (AMD EPYC).", "optB88-vdW single point on a slab in our DFT code, with a search for lower electronic states, 2 runs (106 to 114 atoms): 51 to 74 s each on 16 vCPUs (AMD EPYC).", "RPBE single point on a slab in our DFT code, with a search for lower electronic states, 2 runs (106 to 114 atoms): 40 to 86 s each on 16 vCPUs (AMD EPYC, Intel Xeon).", "rev-vdW-DF2 force constants of an adsorbate by finite differences in our DFT code, 2 runs (114 atoms): 802 to 931 s each on 16 vCPUs (Intel Xeon)."]}